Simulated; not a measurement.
{"formula": "CaLa2N", "space_group": "R3m", "property": "plasma frequency and Fermi velocity", "method": {"name": "r²SCAN+rVV10", "program": "The DFT code and BoltzTraP2 26.3.1", "known_error": "In our tests on 28 metals, its plasma frequencies missed the measured ones by 13% in the median and were mostly too high, most of all in the magnets Fe and FeSn, at 1.7 and 2.6 times the measured."}, "notes": ["BoltzTraP2 interpolated the bands from 198 irreducible k-points. The sums over the Fermi surface are at 300 K, without spin–orbit coupling. The plasma frequency is Drude's, unscreened. All electrons are taken to have one mean free path λ, which isn't calculated. Correlations that make electrons heavier are left out.", "These are the figures of the magnetic order that is given, and can change much with that order.", "The remaining notes are on the crystal's structure and ground state.", "r²SCAN+rVV10 can give a metal moments that are too large, or that the real one lacks, and can choose the wrong order."], "values": {"plasma_frequency_eV": 1.44, "rms_fermi_velocity_1e5_m_per_s": 2.94, "resistivity_times_mean_free_path_1e-16_ohm_m2": 73.0, "lowest_plasma_frequency_eV": 1.33, "highest_plasma_frequency_eV": 1.66, "resistivity_times_mean_free_path_along_best_axis_1e-16_ohm_m2": 59.1, "resistivity_times_mean_free_path_along_worst_axis_1e-16_ohm_m2": 82.8, "spin_polarisation_of_current_percent": -7}, "structure": {"cell": {"a": 3.759, "c": 29.294}, "sites": [["Ca", "3a", 0, 0, 0], ["La", "3a", 0, 0, 0.2152], ["La", "3a", 0, 0, 0.4526], ["N", "3a", 0, 0, 0.8337]], "relaxed_in": "r²SCAN+rVV10", "starting_structure": "a calculated one from the Alexandria database"}, "ground_state": {"method": "r²SCAN+rVV10", "program": "dft", "energy_above_hull_meV_per_atom": 40, "magnetic_order": "ferromagnetic"}, "notes_on_the_results": {"notes": ["The plasma frequency is 1.33 eV in the ab plane and 1.66 along c, with a root mean square of 1.44.", "The resistivity times λ is 82.8 × 10⁻¹⁶ Ω m² in the ab plane and 59.1 along c, with a harmonic mean of 73.0.", "The mean plasma frequency is 0.98 eV for the majority spin and 1.06 eV for the minority spin, which add in squares. In these sums the two spins have 0.14 and 0.14 states per eV and atom, with root-mean-square velocities of 2.85 and 3.03 × 10⁵ m/s. With one relaxation time, the current's spin polarisation is 7%, in favour of the minority spin."]}, "run_times": {"this_property": ["r²SCAN+rVV10 single point with band energies, 3 runs (4 atoms, 2,646 k-points, spin-polarised): from 46 s (bands at 80 k-points) to 87 s (bands at 320 k-points) on 16 vCPUs (Intel Xeon), summing to 3.5 min.", "BoltzTraP2, band interpolation and Boltzmann transport, 2 runs (4 atoms): 4 s (9 bands, 80 irreducible k-points) and 4 s (8 bands, 198 irreducible k-points) on 4 vCPUs (Intel Xeon).", "Together these used 57 vCPU-minutes."]}}